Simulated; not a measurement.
{"formula": "MnMoSe4", "space_group": "Cm", "property": "magnetic ordering temperature, exchange couplings and magnons", "method": {"name": "r²SCAN linear response, with a classical Monte Carlo", "program": "The DFT code and UppASD 6.0.2"}, "notes": ["The spins are turned slightly, with all the electrons free to relax, and the energy is mapped on E = −Σ J e·e over pairs of unit vectors, so a positive J favours parallel spins.", "The Curie–Weiss temperature is much rougher than an ordering temperature, and can have the wrong sign where couplings compete.", "A coupling's neighbours are the number of such pairs that an atom of its first site has, on average.", "The remaining notes are on the crystal's structure and ground state.", "r²SCAN+rVV10 can choose the wrong magnetic order, or give one to a crystal that really has none."], "caution": "Some of these results are doubtful; see the notes after them.", "structure": {"cell": {"a": 13.522, "b": 3.405, "c": 6.005, "beta": 114.5}, "sites": [["Mn", "2a", 0, 0, 0], ["Mo", "2a", 0.495, 0, 0.5567], ["Se", "2a", 0.111, 0, 0.452], ["Se", "2a", 0.3868, 0, 0.0783], ["Se", "2a", 0.631, 0, 0.9896], ["Se", "2a", 0.8607, 0, 0.5756]], "relaxed_in": "r²SCAN+rVV10", "starting_structure": "a calculated one from the Alexandria database"}, "values": {"neel_temperature_K": 381, "mean_field_temperature_K": 716, "curie_weiss_temperature_K": -295, "model_keeps_the_order": true, "magnon_bandwidth_meV": 376, "fastest_magnon_speed_km_per_s": 73, "slowest_magnon_speed_km_per_s": 25, "mean_spins_with_what_they_induce_μB": {"Mn": 2.45, "Mo": 0.92}, "chief_couplings": [{"pair": "Mn–Mo", "distance_Å": 3.14, "neighbours": 2, "spins": "opposed", "J_meV": -69.9}, {"pair": "Mn–Mo", "distance_Å": 3.78, "neighbours": 2, "spins": "parallel", "J_meV": 16.3}, {"pair": "Mn–Mo", "distance_Å": 7.09, "neighbours": 2, "spins": "parallel", "J_meV": 1.2}, {"pair": "Mn–Mn", "distance_Å": 3.4, "neighbours": 2, "spins": "parallel", "J_meV": 10.4}, {"pair": "Mn–Mn", "distance_Å": 6.9, "neighbours": 4, "spins": "opposed", "J_meV": -5.5}, {"pair": "Mo–Mo", "distance_Å": 3.4, "neighbours": 2, "spins": "parallel", "J_meV": -17.9}, {"pair": "Mo–Mo", "distance_Å": 6.81, "neighbours": 2, "spins": "parallel", "J_meV": -5.1}, {"pair": "Mo–Mo", "distance_Å": 6.9, "neighbours": 4, "spins": "opposed", "J_meV": -4.6}]}, "ground_state": {"method": "r²SCAN+rVV10", "program": "dft", "energy_above_hull_meV_per_atom": 158, "magnetic_order": "antiferromagnetic"}, "notes_on_the_results": {"notes": ["In this calculation it is an insulator, with a gap of 0.13 eV. That is judged on a k-mesh, between whose points so narrow a gap may close.", "All of one atom's couplings add up to: Mn +214, Mo +151 meV. In such a sum each counts as positive where it favours this order. The model fades them out between 7 and 14 Å, and each sum is of the faded ones, though the chief couplings are given whole. In the model, parallel spins lie 158 meV per spin above this order, with the structure held.", "In the model this order is stable against every small turn, so no spiral, canting or other order lies lower.", "The magnons are from linear spin-wave theory without anisotropy. The highest magnons lie above this calculation's gap of about 0.13 eV, though the theory assumes that they lie far below the electrons' own excitations. So their bandwidth may be far too high.", "The response is on a k-mesh of 135 points, with a smearing of 0.05 eV. The DFT code warned that this smearing is too wide for a gap on that mesh, so the couplings may be far from those at 0 K.", "Moments on 4d and 5d elements, here Mo, often shrink when they're turned far, which this model leaves out.", "With the same couplings, quantum spins that all had one S would have mean-field and Curie–Weiss temperatures (S + 1)/S times as large as these classical ones. But the model's moments differ in size, and if the real spins do too, no such factor holds.", "For Cr, Mn, Fe and Ni, r²SCAN's couplings are usually too strong (judging by Alaei et al., arXiv:2504.15764). Classical spins order too low, which partly hides that in the temperature.", "The remaining notes are on the crystal's structure and ground state.", "The crystal's relaxation moved far from the starting structure.", "Calculated moments can open a gap as narrow as this crystal's in one that is really a metal, as r²SCAN's do in TaSe₂, though a real gap may also be wider."]}, "run_times": {"this_property": ["r²SCAN single point (12 atoms, 80 k-points, spin-polarised, light settings): 31 s on 4 vCPUs (Intel Xeon).", "r²SCAN single point with exchange couplings (12 atoms, 135 k-points, spin-polarised): 8.9 min on 16 vCPUs (Intel Xeon).", "UppASD, classical Heisenberg Monte Carlo temperature scan with the model's ground state and spin waves (4 spins and 392 couplings per cell, supercells of some thousands of spins): 1.8 min on 2 vCPUs (AMD EPYC).", "Together these used 2.5 vCPU-hours."]}}